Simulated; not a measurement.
{"material": "amorphous SiO₂/largely crystalline HfO₂ with an oxide layer of 75% Mg and 25% V", "family": "dipole layers between amorphous silica and largely crystalline hafnia", "design": {"dopant": "V", "codopant": "Mg", "share": 75}, "added_cations_1e14_per_cm2": {"Mg": 5.44, "V": 1.81}, "method": "Learned potentials made this structure. NEP89 quenched the two films, and PET-MAD relaxed them, and then, with every mass set to 25 u, melted the middle of the stack at 5000 K, held it at 3200 K for 4.5 ps, cooled it to 1400 K in 9 ps and then to 100 K, and relaxed it. r²SCAN at 500 eV (PAW, Γ point, dipole correction) then relaxed it for up to 12 steps, towards 0.12 eV/Å. Atoms tagged 0 stayed where the potentials put them, and those tagged 2 moved as one body. The undoped stacks' and crystalline oxides' values were calculated beforehand in the DFT code, with the same PAW files. A threshold shift is the vacuum step of a blank, which is the same stack with a layer of HfO₂, less this stack's.", "check_against_measurements": "This method missed its check: for six elements, differences between mean shifts were 0.32 V off, where 0.25 was allowed and predicting no change gives 0.44. That supports a large change's direction, and not its size. The other quantities are unchecked. No measured shift was compared for V.", "limits": "There is no silicon channel, gate metal or fixed charge, and the layer was put at the interface by hand. The potentials have no explicit long-range electrostatics. PET-MAD's energies favour large dipoles more than r²SCAN's do, so it probably exaggerates differences between layers. The slab's free faces can set its gap. The melt's height is fixed by an assumed volume for each oxide, which the added thickness mostly repeats.", "note": "This is one small glass. Its step scatters from glass to glass by 0.6 to 1.2 V, depending on the layer, so only the mean of many is a prediction. A state's shares are as the DFT code divides it among the atoms, and another division would give other shares.", "zero_of_the_shifts": "The blank only adds HfO₂ to HfO₂, which should shift nothing, yet its vacuum step lies 0.26 ± 0.05 V from that of the stack with no layer, for an unknown cause. So the zero of these shifts is unsure by about that much, and those from the blank were mostly more negative than the measured ones.", "threshold_shift_of_all_cells_V": {"mean": -0.298, "standard_error": 0.081, "cells": 127, "mean_from_the_stack_with_no_layer": -0.029}, "r2SCAN": {"vacuum_step_hafnia_less_silica_eV": -2.106, "slab_gap_eV": 2.314, "highest_filled_state_shares": {"O": 0.95, "Si": 0.04, "Hf": 0.0, "Mg": 0.01, "V": 0.0}, "lowest_empty_state_shares": {"O": 0.27, "Si": 0.0, "Hf": 0.04, "Mg": 0.0, "V": 0.69}, "threshold_shift_V": 0.33, "largest_force_left_eV_per_angstrom": 0.069, "dopants": {"Mg": {"effective_coordination_number": 3.96, "oxygen_bond_angstrom": 2.026, "share_of_its_oxygens_on_Si": 0.47, "share_of_its_oxygens_on_Hf": 0.47}, "V": {"effective_coordination_number": 3.73, "oxygen_bond_angstrom": 1.703, "share_of_its_oxygens_on_Si": 0.25, "share_of_its_oxygens_on_Hf": 0.62}}, "Si_O_Si_bridges": 41, "oxygens_on_one_Si": 14, "O_O_bonds": 0}, "structure_from_the_learned_potentials": {"cell_angstrom": [10.5, 10.5, 29.0], "elements": "O O Si O Si Si Si O O O O Si O O O O O O O Si O Si O Si O Si Si O O Si O Si O O O O O Si O O Si O Si Si O O Si O O O O Si Si O O O Si O Si O O O O O O O O Si O Si Si O O O O O Hf O O Hf Hf Hf O O Hf O O O O O Hf O O Hf Hf Hf Hf O O O O O Hf O Hf O O O Hf O O O O O O O Hf Hf Hf Hf Hf O Hf Hf O O O O O O Hf O O Hf O O O Hf O O Hf O O O O Mg O V O O Mg Mg Mg O O O O O O V Mg O Mg", "tags": "1010111001001001011010101001001001000011101110100000010011100111011000101121211111112112222112121211112112212112222211111121211111112111122111111111111111111111111", "positions_angstrom": [[3.653, 1.419, 10.038], [4.858, 1.587, 7.646], [4.856, 6.694, 9.555], [4.294, 5.002, 6.724], [2.452, 1.432, 11.128], [3.3, 9.512, 13.004], [2.664, 7.005, 14.078], [9.667, 4.363, 6.128], [8.791, 8.791, 8.272], [2.697, 0.125, 12.031], [9.619, 6.216, 7.792], [8.195, 3.984, 6.749], [4.035, 5.708, 10.472], [8.882, 0.385, 5.177], [7.023, 5.058, 6.393], [1.08, 1.2, 10.303], [2.601, 3.229, 5.912], [4.779, 9.02, 12.567], [9.648, 2.957, 10.394], [2.325, 1.642, 6.013], [2.321, 8.19, 13.041], [7.65, 1.052, 6.023], [3.046, 9.587, 17.328], [9.894, 7.629, 8.528], [7.104, 3.457, 19.289], [5.708, 5.776, 6.981], [1.197, 8.036, 6.252], [0.818, 5.468, 11.573], [0.794, 8.129, 7.85], [0.125, 5.529, 6.698], [5.712, 7.831, 10.404], [8.999, 10.402, 8.277], [2.305, 1.253, 7.616], [3.425, 5.792, 13.232], [0.942, 1.291, 5.27], [7.701, 0.554, 7.575], [5.988, 5.991, 8.568], [3.509, 1.893, 8.523], [5.899, 6.55, 12.644], [8.189, 6.914, 14.598], [5.044, 5.487, 13.431], [0.524, 9.231, 5.4], [8.529, 8.08, 13.512], [5.925, 8.039, 11.978], [3.279, 10.138, 14.475], [8.339, 3.732, 8.346], [1.782, 5.405, 16.119], [3.242, 3.494, 8.532], [4.696, 9.592, 7.089], [5.389, 7.23, 6.319], [7.774, 2.646, 5.97], [4.857, 0.524, 6.388], [4.173, 8.086, 6.997], [8.852, 5.422, 10.534], [3.883, 7.493, 8.49], [3.593, 0.827, 5.404], [8.476, 3.964, 9.939], [1.368, 6.392, 14.849], [10.062, 6.339, 11.18], [1.544, 5.079, 7.358], [6.196, 0.616, 5.489], [2.335, 2.824, 11.96], [7.936, 4.188, 13.135], [10.21, 7.526, 10.1], [0.556, 6.672, 5.631], [9.155, 0.42, 9.813], [5.134, 3.864, 12.991], [10.387, 0.167, 5.757], [2.803, 8.039, 6.136], [2.924, 4.26, 7.128], [10.036, 1.423, 10.742], [10.269, 0.291, 7.367], [4.963, 2.597, 20.569], [8.36, 1.017, 21.074], [6.086, 4.424, 21.999], [6.377, 2.347, 15.247], [1.812, 6.171, 22.976], [5.107, 6.108, 20.391], [0.661, 10.22, 17.02], [1.412, 6.33, 19.218], [9.002, 4.534, 18.945], [7.387, 2.532, 16.899], [0.547, 0.607, 19.75], [8.463, 7.936, 21.034], [9.497, 0.922, 22.754], [8.563, 4.445, 20.993], [0.595, 4.493, 19.716], [6.085, 0.924, 22.006], [8.283, 2.672, 23.101], [3.141, 7.922, 22.938], [6.974, 6.177, 21.381], [5.872, 1.265, 18.182], [5.609, 6.611, 17.364], [1.812, 9.668, 22.98], [4.051, 7.928, 21.078], [6.975, 2.673, 21.382], [3.948, 2.408, 18.208], [8.281, 6.166, 23.096], [1.868, 2.432, 17.754], [1.185, 1.661, 14.894], [5.62, 9.198, 17.12], [3.675, 7.486, 15.24], [9.498, 4.423, 22.741], [3.269, 0.86, 19.294], [4.716, 3.404, 15.253], [3.137, 0.92, 22.927], [0.06, 2.664, 22.038], [3.835, 1.786, 16.273], [6.975, 9.674, 21.384], [3.164, 7.838, 19.186], [2.562, 6.122, 21.045], [8.28, 9.668, 23.107], [0.059, 6.17, 22.04], [0.059, 9.668, 22.049], [6.084, 7.924, 22.008], [0.772, 4.417, 23.814], [4.063, 4.375, 21.129], [4.113, 0.821, 21.166], [0.141, 2.909, 16.084], [0.907, 2.48, 19.493], [5.872, 5.069, 18.531], [7.791, 4.678, 17.158], [9.497, 7.922, 22.75], [8.945, 7.91, 19.011], [3.139, 4.424, 22.926], [2.342, 6.374, 17.358], [7.512, 6.23, 19.367], [2.598, 9.599, 21.098], [9.664, 2.774, 18.171], [7.056, 3.532, 10.652], [3.986, 7.825, 17.174], [5.057, 9.628, 20.537], [0.771, 0.922, 23.823], [2.342, 0.444, 15.96], [7.373, 8.59, 12.464], [7.12, 1.674, 12.689], [2.892, 4.331, 15.672], [1.81, 2.669, 22.974], [0.77, 7.917, 23.821], [7.423, 9.501, 19.337], [1.766, 9.781, 18.968], [3.88, 4.335, 19.028], [7.889, 0.36, 16.955], [2.461, 2.772, 21.034], [8.91, 2.099, 15.565], [2.625, 4.834, 11.404], [0.018, 3.938, 14.365], [6.641, 10.236, 17.919], [9.942, 6.272, 18.536], [9.028, 9.457, 14.257], [0.787, 2.639, 13.182], [9.383, 5.41, 13.914], [7.36, 6.619, 16.31], [9.972, 1.333, 12.362], [0.483, 4.77, 16.792], [8.446, 8.183, 17.149], [9.549, 7.071, 12.6], [5.487, 5.299, 14.962], [5.397, 3.622, 17.165], [6.821, 3.261, 12.375], [8.636, 0.956, 13.777], [0.509, 8.218, 19.398], [9.408, 9.661, 16.235]]}, "structure_after_r2SCAN": {"cell_angstrom": [10.5, 10.5, 29.0], "elements": "O O Si O Si Si Si O O O O Si O O O O O O O Si O Si O Si O Si Si O O Si O Si O O O O O Si O O Si O Si Si O O Si O O O O Si Si O O O Si O Si O O O O O O O O Si O Si Si O O O O O Hf O O Hf Hf Hf O O Hf O O O O O Hf O O Hf Hf Hf Hf O O O O O Hf O Hf O O O Hf O O O O O O O Hf Hf Hf Hf Hf O Hf Hf O O O O O O Hf O O Hf O O O Hf O O Hf O O O O Mg O V O O Mg Mg Mg O O O O O O V Mg O Mg", "tags": "1010111001001001011010101001001001000011101110100000010011100111011000101121211111112112222112121211112112212112222211111121211111112111122111111111111111111111111", "positions_angstrom": [[3.636, 1.382, 10.032], [4.858, 1.587, 7.646], [4.803, 6.621, 9.538], [4.294, 5.002, 6.724], [2.45, 1.2, 11.123], [3.143, 9.158, 12.929], [2.516, 6.623, 13.93], [9.667, 4.363, 6.128], [8.791, 8.791, 8.272], [2.746, -0.191, 11.888], [9.619, 6.216, 7.792], [8.195, 3.984, 6.749], [3.951, 5.601, 10.39], [8.882, 0.385, 5.177], [7.023, 5.058, 6.393], [1.074, 1.014, 10.297], [2.601, 3.229, 5.912], [4.686, 8.712, 12.737], [9.728, 2.875, 10.361], [2.325, 1.642, 6.013], [2.224, 7.79, 12.85], [7.65, 1.052, 6.023], [2.83, 9.191, 17.302], [9.894, 7.629, 8.528], [6.678, 2.846, 19.188], [5.708, 5.776, 6.981], [1.197, 8.036, 6.252], [0.797, 5.316, 11.529], [0.794, 8.129, 7.85], [0.125, 5.529, 6.698], [5.618, 7.697, 10.485], [8.999, 10.402, 8.277], [2.305, 1.253, 7.616], [3.338, 5.4, 13.157], [0.942, 1.291, 5.27], [7.701, 0.554, 7.575], [5.988, 5.991, 8.568], [3.509, 1.893, 8.523], [5.789, 6.248, 12.671], [8.104, 6.55, 14.571], [4.957, 5.119, 13.397], [0.524, 9.231, 5.4], [8.443, 7.752, 13.519], [5.813, 7.767, 12.064], [2.855, 9.734, 14.387], [8.339, 3.732, 8.346], [1.59, 4.947, 15.92], [3.242, 3.494, 8.532], [4.696, 9.592, 7.089], [5.389, 7.23, 6.319], [7.774, 2.646, 5.97], [4.857, 0.524, 6.388], [4.173, 8.086, 6.997], [8.813, 5.297, 10.547], [3.883, 7.493, 8.49], [3.593, 0.827, 5.404], [8.502, 3.837, 9.935], [1.194, 5.989, 14.674], [10.044, 6.206, 11.144], [1.544, 5.079, 7.358], [6.196, 0.616, 5.489], [2.306, 2.532, 12.058], [7.909, 3.901, 13.128], [10.184, 7.433, 10.105], [0.556, 6.672, 5.631], [9.11, 0.374, 9.819], [5.107, 3.53, 12.886], [10.387, 0.167, 5.757], [2.803, 8.039, 6.136], [2.924, 4.26, 7.128], [10.044, 1.325, 10.73], [10.269, 0.291, 7.367], [4.51, 2.001, 20.465], [7.882, 0.41, 20.983], [5.608, 3.821, 21.913], [6.082, 1.789, 15.152], [1.333, 5.568, 22.889], [4.647, 5.49, 20.281], [0.382, 9.544, 16.956], [1.002, 5.594, 18.899], [8.589, 3.888, 18.934], [7.085, 1.996, 16.808], [0.091, -0.023, 19.594], [8.001, 7.349, 20.947], [9.018, 0.319, 22.667], [8.079, 3.828, 20.932], [0.199, 3.817, 19.619], [5.606, 0.321, 21.92], [7.804, 2.069, 23.014], [2.663, 7.319, 22.851], [6.496, 5.574, 21.294], [5.488, 0.629, 18.044], [5.259, 6.094, 17.325], [1.333, 9.065, 22.893], [3.561, 7.326, 20.974], [6.497, 2.07, 21.295], [3.63, 1.811, 18.042], [7.802, 5.563, 23.01], [1.474, 1.787, 17.523], [0.765, 1.191, 14.887], [5.407, 8.671, 16.84], [3.486, 7.122, 15.116], [9.02, 3.82, 22.654], [2.702, 0.439, 19.242], [4.491, 2.907, 15.11], [2.659, 0.317, 22.84], [-0.418, 2.061, 21.951], [3.508, 1.328, 16.084], [6.496, 9.071, 21.298], [2.782, 7.306, 19.06], [2.09, 5.519, 20.911], [7.802, 9.065, 23.02], [-0.419, 5.567, 21.954], [-0.42, 9.065, 21.962], [5.606, 7.321, 21.921], [0.293, 3.814, 23.727], [3.578, 3.775, 21.03], [3.632, 0.232, 21.087], [-0.146, 2.496, 16.117], [0.646, 1.796, 19.369], [5.465, 4.52, 18.436], [7.441, 4.114, 17.102], [9.018, 7.319, 22.663], [8.542, 7.274, 18.937], [2.661, 3.821, 22.839], [2.155, 5.954, 17.129], [7.09, 5.611, 19.32], [2.132, 9.011, 21.009], [9.317, 2.217, 18.048], [7.115, 3.283, 10.626], [3.706, 7.393, 17.072], [4.575, 9.044, 20.448], [0.293, 0.319, 23.736], [1.961, -0.028, 15.913], [7.268, 8.291, 12.531], [7.122, 1.381, 12.639], [2.686, 3.877, 15.448], [1.332, 2.066, 22.887], [0.292, 7.314, 23.734], [6.951, 8.879, 19.245], [1.369, 9.14, 18.836], [3.411, 3.705, 18.887], [7.664, -0.117, 16.923], [2.018, 2.171, 20.994], [8.628, 1.747, 15.479], [2.581, 4.615, 11.282], [-0.052, 3.674, 14.486], [6.364, 9.655, 17.768], [9.485, 5.608, 18.453], [8.96, 9.113, 14.26], [0.74, 2.374, 13.264], [9.379, 5.136, 13.825], [6.952, 5.988, 16.084], [9.93, 1.183, 12.336], [0.46, 4.341, 16.918], [8.056, 7.666, 17.114], [9.516, 6.855, 12.592], [5.384, 4.866, 14.932], [5.058, 3.079, 17.054], [6.827, 2.962, 12.327], [8.636, 0.61, 13.732], [0.126, 7.54, 19.192], [9.11, 9.097, 16.232]]}, "run_times": ["melt and quench of 2 cells with the learned potential PET-MAD, 64 runs (163 atoms): 3,228 to 6,364 s each on 4 vCPUs (AMD EPYC, Intel Xeon).", "r²SCAN relaxation, 128 runs (163 atoms): 107 to 753 s each on 16 vCPUs (AMD EPYC, Intel Xeon).", "HSE06 single point, 4 runs (163 atoms): 547 to 902 s each on 16 vCPUs (AMD EPYC, Intel Xeon)."]}